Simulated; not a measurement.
{"film": "amorphous Ga–Zn oxide (Ga:Zn = 1:1)", "defect": "none", "method": "Plane-wave PAW DFT in VASP 6.6.1, with the potentials In_d, Ga_d_GW, Zn, O and H, at 450 eV, in a periodic amorphous cell of about 72 metal atoms, made self-consistent at the one k-point (¼, ¼, ¼). Each run begins with a rough one in PBEsol, which in a charged cell gives a BRMIX warning, as it starts from neutral atoms. Every run is a single point at a structure that r²SCAN relaxed in our DFT code, in a cell that a learned potential had quenched. r²SCAN and LAK are meta-GGAs, and HSE06 is a screened hybrid. A quadrupole coupling, as NMR sees it, is C_Q = eQV_zz/h, where V_zz is the largest principal value in size of the electric field gradient at the nucleus, with the atoms at rest and no spin. η is that tensor's asymmetry, from 0 to 1, and near 1 the sign of C_Q means little. Q is 2.85783 for ²H, −25.58 for ¹⁷O, 772 for ¹¹⁵In, 107 for ⁷¹Ga and 122 for ⁶⁷Zn, in mb (Pyykkö, Mol. Phys. 116, 1328, 2018), the last good to 8%. The cores are frozen, so their polarisation is left out. Semicore r²SCAN frees the s and p shells under the metals' d shells, with their _sv_GW potentials at 520 eV. In, Ga and Zn count as bonded to O within 2.65, 2.35 and 2.5 Å, and to H within 2.45, 2.2 and 2.25, and H to O within 1.3.", "film's_making": "The film is modelled by 8 cubic, periodic and stoichiometric cells of 162 atoms, with no surface and no hydrogen of their own. A learned potential cooled each from a melt, at 10 K/ps from 1,900 to 700 K, at no pressure. r²SCAN relaxed the cells to zero pressure, though a cube keeps a shear stress of about 1 GPa, and aged them: it put a vacancy (neutral, and +2) or a proton at each O, or a hydride beside each metal atom, relaxed, undid that and relaxed again, and kept any form that was over 0.04 eV lower with no O–O or metal–metal bond. A wider search can still find lower ones. A sputtered or ALD film isn't made so, and its structure may differ.", "known_errors": "Against PySCF's r²SCAN with all electrons in 11 small molecules, the gradients at In, Ga and Zn were on average 10 to 12% too small with the usual potentials, and 2 to 4% with semicore ones, which free the next s and p shells. With either they were about 4% too small at O, and 3% too large at H. In four cells of amorphous InGaZnO₄, semicore potentials raised In's by 10%, Ga's by 9% and Zn's by 4%. No value here is corrected for that. In five defects' cells with the usual potentials, a cutoff of 600 eV or four k-points moved an element's in r²SCAN by under 1% on average. No larger cell was tried, and no second code has repeated a film.", "lab_check": "Against seven measured couplings of Zn, Ga and O in crystalline oxides and hydroxides, r²SCAN's median miss was 20%, which misses our bar of 15%, LAK's 20% and HSE06's 18%. r²SCAN's were 20 to 26% too small at three Ga, 43% at the one Zn, and up to 17% too large at three O. With semicore potentials, which we tried afterwards, its median miss was 18%. We found none at In or H, or in a film.", "series": "Quadrupole couplings: perfect cells of amorphous Ga–Zn oxide (Ga:Zn = 1:1)", "cell": {"name": "cell 3", "atoms": "Ga36 Zn36 O90", "side_Å": 12.71, "film's_density_g/cm³": 5.17}, "⁷¹Ga": {"columns": "the atom (and its neighbours), its shortest and longest bonds in Å, C_Q in MHz in r²SCAN, LAK, HSE06 and semicore r²SCAN, and η in r²SCAN", "rows": ["0 (4 O) 1.84 1.89 10.8 10.8 11.1 11.8 0.85", "1 (5 O) 1.83 2.12 14.2 14.3 14.7 15.4 0.42", "2 (4 O) 1.82 1.91 17.2 17.4 17.9 18.2 0.73", "3 (4 O) 1.81 1.93 -13.8 -13.8 -14.3 -15.4 0.85", "4 (5 O) 1.84 2.07 16.6 16.8 17.2 18.2 0.43", "5 (4 O) 1.82 1.88 13.7 13.7 14.2 14.5 0.38", "6 (5 O) 1.81 2.02 -16.0 -16.1 -16.6 -17.7 0.55", "7 (4 O) 1.84 1.92 13.1 13.2 13.6 14.8 0.32", "8 (4 O) 1.82 1.87 12.3 12.2 12.6 13.8 0.94", "9 (4 O) 1.81 1.92 -19.9 -19.8 -20.7 -21.8 0.15", "10 (5 O) 1.88 2.02 -23.5 -23.8 -24.3 -25.3 0.66", "11 (5 O) 1.82 2.28 -29.5 -29.6 -30.6 -32.3 0.55", "12 (4 O) 1.79 1.93 24.5 24.6 25.6 27.2 0.56", "13 (5 O) 1.81 2.03 -17.9 -17.9 -18.6 -19.6 0.32", "14 (4 O) 1.80 1.91 14.6 14.8 15.4 16.1 0.94", "15 (4 O) 1.83 1.88 10.4 10.4 10.9 11.5 0.76", "16 (4 O) 1.81 1.90 22.9 22.9 23.9 25.3 0.46", "17 (4 O) 1.79 1.89 -12.0 -11.9 -12.5 -13.4 0.83", "18 (4 O) 1.81 1.90 15.6 15.6 16.2 16.8 0.97", "19 (4 O) 1.79 1.96 22.9 23.0 23.9 25.0 0.82", "20 (4 O) 1.80 1.88 13.9 14.0 14.8 15.2 0.84", "21 (4 O) 1.81 1.92 13.9 14.0 14.5 15.1 0.87", "22 (4 O) 1.81 1.92 -16.4 -16.5 -17.5 -18.1 0.62", "23 (4 O) 1.82 1.88 -12.2 -12.2 -12.8 -13.4 0.94", "24 (4 O) 1.83 1.88 12.2 12.2 12.6 13.7 0.31", "25 (4 O) 1.81 1.87 14.3 14.3 14.8 15.9 0.52", "26 (4 O) 1.83 1.90 21.0 21.0 21.7 23.2 0.38", "27 (5 O) 1.88 2.18 31.0 31.2 31.8 33.9 0.03", "28 (5 O) 1.85 1.99 -8.2 -8.2 -8.5 -8.5 0.65", "29 (4 O) 1.81 1.92 -16.4 -16.3 -17.0 -18.1 0.64", "30 (4 O) 1.82 1.91 16.2 16.2 16.9 17.7 0.41", "31 (4 O) 1.81 1.90 15.2 15.2 15.9 17.0 0.41", "32 (4 O) 1.81 1.88 -6.7 -6.6 -7.0 -6.8 0.62", "33 (4 O) 1.86 1.91 -20.2 -20.3 -20.9 -22.3 0.97", "34 (4 O) 1.81 1.92 -12.3 -12.3 -12.9 -13.6 0.76", "35 (4 O) 1.81 1.92 22.0 22.1 23.1 23.9 0.50"], "mean_size_of_C_Q_MHz": {"all": {"r²SCAN": 16.5, "LAK": 16.5, "HSE06": 17.2, "semicore r²SCAN": 18.1}, "the 28 with 4 O": {"r²SCAN": 15.6, "LAK": 15.6, "HSE06": 16.3, "semicore r²SCAN": 17.1}, "the 8 with 5 O": {"r²SCAN": 19.6, "LAK": 19.7, "HSE06": 20.3, "semicore r²SCAN": 21.4}}}, "⁶⁷Zn": {"columns": "the atom (and its neighbours), its shortest and longest bonds in Å, C_Q in MHz in r²SCAN, LAK, HSE06 and semicore r²SCAN, and η in r²SCAN", "rows": ["36 (4 O) 1.89 2.01 -18.5 -18.7 -19.4 -20.0 0.10", "37 (4 O) 1.89 2.03 -17.8 -17.8 -18.4 18.6 0.98", "38 (4 O) 1.85 2.03 -25.1 -25.2 -26.2 -25.1 0.76", "39 (5 O) 1.98 2.23 -9.5 -9.7 -9.7 -10.1 0.92", "40 (4 O) 1.90 2.15 -28.7 -29.0 -30.2 -30.7 0.88", "41 (5 O) 1.95 2.22 -14.6 -14.9 -15.0 -14.6 0.34", "42 (4 O) 1.89 2.14 18.0 18.3 18.5 18.3 0.56", "43 (4 O) 1.90 2.29 34.3 35.0 35.0 35.7 0.37", "44 (4 O) 1.91 2.01 -12.8 -12.9 -13.1 -13.3 0.35", "45 (4 O) 1.88 2.01 -17.9 -18.2 -18.7 -18.3 0.68", "46 (4 O) 1.90 2.06 24.9 25.3 25.2 25.1 0.34", "47 (4 O) 1.91 2.00 -12.4 -12.5 -12.9 -13.3 0.58", "48 (4 O) 1.91 2.09 23.1 23.4 -23.8 25.2 0.97", "49 (4 O) 1.88 2.21 -38.0 -38.2 -39.6 -39.3 0.58", "50 (4 O) 1.92 2.15 -23.6 -24.0 -24.7 -25.2 0.89", "51 (4 O) 1.89 2.05 -23.2 -23.3 -24.1 -23.2 0.82", "52 (4 O) 1.87 2.08 -22.5 -22.6 -23.5 -23.2 0.50", "53 (5 O) 1.96 2.21 -12.9 -13.2 -13.3 -12.0 0.69", "54 (4 O) 1.91 2.15 26.8 27.1 27.3 27.9 0.61", "55 (4 O) 1.88 2.05 16.4 16.6 16.9 17.1 0.45", "56 (4 O) 1.89 2.05 -21.0 -21.2 -22.2 -22.1 0.90", "57 (4 O) 1.90 2.06 -25.8 -26.0 -27.1 -27.3 0.35", "58 (4 O) 1.88 2.07 23.9 24.3 24.4 24.4 0.24", "59 (4 O) 1.94 2.08 12.9 13.3 13.4 13.1 0.44", "60 (4 O) 1.91 2.31 36.5 37.1 37.3 37.2 0.54", "61 (4 O) 1.85 2.10 28.5 28.8 29.1 29.0 0.77", "62 (4 O) 1.90 2.16 -27.0 -27.2 -27.6 -27.7 0.85", "63 (4 O) 1.90 2.01 18.3 18.5 18.4 19.5 0.28", "64 (4 O) 1.89 1.99 -10.4 -10.4 -10.7 -10.8 0.58", "65 (4 O) 1.96 2.03 -13.2 -13.3 -13.7 -14.6 0.88", "66 (3 O) 1.84 1.97 48.8 49.9 49.6 50.0 0.42", "67 (3 O) 1.88 1.93 53.0 53.8 53.3 54.8 0.28", "68 (4 O) 1.91 2.05 -23.9 -23.9 -25.3 -25.3 0.48", "69 (4 O) 1.94 2.11 28.4 29.1 -29.1 -29.9 0.97", "70 (4 O) 1.95 2.06 20.6 21.0 21.0 21.2 0.44", "71 (4 O) 1.89 2.08 18.2 18.5 18.9 18.6 0.95"], "mean_size_of_C_Q_MHz": {"all": {"r²SCAN": 23.1, "LAK": 23.4, "HSE06": 23.8, "semicore r²SCAN": 23.9}, "the 31 with 4 O": {"r²SCAN": 22.3, "LAK": 22.6, "HSE06": 23.1, "semicore r²SCAN": 23.2}, "the 3 with 5 O": {"r²SCAN": 12.3, "LAK": 12.6, "HSE06": 12.7, "semicore r²SCAN": 12.3}}}, "¹⁷O": {"columns": "the atom (and its neighbours), its shortest and longest bonds in Å, C_Q in MHz in r²SCAN, LAK, HSE06 and semicore r²SCAN, and η in r²SCAN", "rows": ["72 (Ga2Zn) 1.83 2.05 5.03 4.65 5.23 5.04 0.26", "73 (GaZn2) 1.81 1.97 5.27 -5.01 5.42 5.27 0.99", "74 (GaZn2) 1.79 1.99 3.64 3.37 3.84 3.64 0.37", "75 (Ga3Zn) 1.92 2.10 -3.04 -2.95 -3.15 -3.05 0.54", "76 (Ga2Zn) 1.82 2.18 3.91 3.64 4.07 3.93 0.39", "77 (GaZn2) 1.82 1.96 4.88 4.55 5.04 4.88 0.31", "78 (GaZn2) 1.79 1.95 4.17 3.82 4.34 4.17 0.56", "79 (Ga2Zn2) 1.85 2.15 -2.74 -2.59 -2.90 -2.75 0.27", "80 (Ga2Zn) 1.82 2.01 5.78 5.41 5.97 5.79 0.55", "81 (Zn3) 1.90 1.92 5.30 4.85 5.48 5.30 0.62", "82 (Ga3) 1.86 2.03 5.58 5.21 5.79 5.60 0.35", "83 (GaZn2) 1.81 1.95 4.83 4.48 4.99 4.84 0.25", "84 (Ga2Zn) 1.82 2.05 3.64 3.43 3.78 3.66 0.70", "85 (Ga2Zn2) 1.86 2.21 -2.22 2.08 -2.37 -2.24 0.97", "86 (Ga2Zn) 1.84 2.04 5.49 5.16 5.67 5.51 0.68", "87 (Ga2Zn2) 1.84 2.28 -2.46 -2.42 -2.54 -2.47 0.71", "88 (GaZn3) 1.84 2.15 -3.06 -2.92 -3.21 -3.07 0.11", "89 (GaZn3) 1.83 2.31 -3.69 -3.59 -3.79 -3.70 0.87", "90 (Ga2Zn) 1.83 1.96 5.38 5.02 5.55 5.39 0.67", "91 (GaZn2) 1.81 2.02 3.36 3.10 3.49 3.36 0.72", "92 (GaZn2) 1.85 1.93 4.85 4.56 5.02 4.86 0.60", "93 (GaZn3) 1.92 2.00 -1.88 -1.81 -1.94 -1.90 0.77", "94 (Ga3Zn) 1.92 2.18 2.67 2.49 2.82 2.68 0.54", "95 (GaZn2) 1.81 1.90 5.25 4.76 5.47 5.27 0.55", "96 (Ga2Zn) 1.81 1.95 6.13 5.76 6.26 6.14 0.35", "97 (Ga2Zn2) 1.89 2.07 2.08 2.00 2.16 2.09 0.56", "98 (Ga2Zn) 1.85 1.89 5.79 5.41 6.00 5.81 0.29", "99 (Ga2Zn2) 1.86 2.11 2.93 2.83 3.00 2.93 0.56", "100 (GaZn3) 1.91 2.29 3.86 3.69 3.94 3.85 0.46", "101 (GaZn2) 1.84 1.88 4.93 4.53 5.14 4.95 0.87", "102 (GaZn2) 1.83 1.95 5.83 5.37 6.04 5.85 0.39", "103 (GaZn2) 1.83 1.91 6.11 5.67 6.25 6.10 0.54", "104 (Ga2Zn) 1.84 1.97 5.99 5.60 6.17 6.00 0.24", "105 (Ga2Zn) 1.83 1.95 5.10 4.69 5.31 5.12 0.79", "106 (GaZn2) 1.80 1.94 5.25 4.86 5.43 5.24 0.26", "107 (Ga2Zn) 1.84 1.91 5.96 5.53 6.17 5.98 0.28", "108 (Ga3) 1.87 1.92 5.95 5.61 6.12 5.97 0.40", "109 (GaZn2) 1.81 1.93 4.76 -4.46 4.96 4.77 0.98", "110 (Ga2Zn2) 1.92 2.08 3.00 2.85 3.12 3.01 0.33", "111 (GaZn2) 1.82 1.94 4.47 4.19 4.58 4.48 0.82", "112 (Ga2Zn) 1.86 2.01 -4.92 -4.68 -5.12 -4.94 0.56", "113 (Ga3) 1.83 2.03 5.05 4.60 5.28 5.07 0.21", "114 (Ga2Zn) 1.82 2.06 5.37 4.94 5.57 5.38 0.50", "115 (GaZn2) 1.81 2.03 4.45 4.08 4.61 4.44 0.87", "116 (Ga2Zn) 1.84 1.98 4.36 4.02 4.57 4.38 0.52", "117 (GaZn3) 1.86 2.22 3.54 3.36 3.63 3.54 0.51", "118 (GaZn2) 1.84 1.96 3.50 3.29 3.63 3.49 0.75", "119 (GaZn3) 1.87 2.23 -2.45 -2.39 -2.57 -2.47 0.70", "120 (Zn4) 1.92 2.03 -2.67 -2.44 -2.82 -2.66 0.39", "121 (GaZn2) 1.83 1.98 3.21 3.04 3.28 3.21 0.72", "122 (Ga2Zn) 1.82 1.96 4.53 4.24 4.65 4.54 0.41", "123 (Ga3) 1.84 1.91 5.55 5.13 5.78 5.57 0.50", "124 (Ga2Zn) 1.84 1.96 4.95 4.62 5.13 4.97 0.48", "125 (Ga2Zn2) 1.88 2.06 3.16 3.04 3.21 3.15 0.90", "126 (Ga3) 1.86 1.90 6.30 5.86 6.53 6.33 0.32", "127 (Ga2Zn) 1.82 1.95 4.01 3.70 4.17 4.03 0.55", "128 (GaZn3) 1.90 2.03 2.98 2.84 3.07 2.99 0.32", "129 (Ga2Zn) 1.81 2.06 4.64 4.25 4.86 4.66 0.58", "130 (Ga3) 1.89 1.92 5.83 5.47 6.05 5.85 0.30", "131 (Ga3Zn) 1.83 2.21 -3.02 -2.88 -3.12 -3.02 0.93", "132 (Ga2Zn) 1.83 1.93 6.14 5.75 6.30 6.15 0.37", "133 (GaZn3) 1.91 2.04 -1.98 -1.91 -1.97 -1.97 0.88", "134 (Ga3Zn) 1.91 2.04 1.11 1.04 1.19 1.13 0.48", "135 (Ga2Zn) 1.83 1.95 4.00 3.69 4.21 4.00 0.56", "136 (GaZn2) 1.83 1.90 -4.13 -3.83 4.34 -4.15 0.99", "137 (GaZn2) 1.85 1.89 3.56 3.31 3.71 3.57 0.54", "138 (Ga2Zn2) 1.88 2.11 -2.37 -2.30 -2.46 -2.39 0.93", "139 (GaZn2) 1.81 1.96 4.98 4.60 5.12 4.99 0.47", "140 (Ga2Zn) 1.81 1.93 5.26 4.89 5.43 5.27 0.57", "141 (Ga2Zn) 1.79 2.03 -4.30 -4.06 -4.50 -4.33 0.87", "142 (Ga2Zn) 1.80 1.95 5.18 4.77 5.40 5.19 0.55", "143 (Ga2Zn2) 1.85 2.15 2.30 2.15 2.41 2.31 0.87", "144 (Ga3) 1.88 1.90 5.30 4.91 5.50 5.32 0.24", "145 (GaZn2) 1.81 2.05 3.62 3.39 3.78 3.62 0.81", "146 (Ga2Zn) 1.81 1.97 5.43 5.02 5.62 5.44 0.77", "147 (Ga2Zn) 1.87 1.97 3.96 3.69 4.15 3.97 0.56", "148 (GaZn3) 1.87 2.14 2.93 2.83 3.02 2.94 0.86", "149 (Ga2Zn) 1.81 1.89 5.18 4.80 5.40 5.20 0.39", "150 (Ga2Zn) 1.81 1.94 -4.50 -4.27 -4.67 -4.51 0.87", "151 (Ga2Zn2) 1.88 2.16 2.03 1.91 2.12 2.03 0.22", "152 (Ga2Zn2) 1.88 2.03 1.48 1.39 1.53 1.48 0.62", "153 (Ga2Zn) 1.84 1.97 5.98 5.62 6.18 6.00 0.32", "154 (Zn4) 1.89 2.03 -1.40 -1.29 -1.49 -1.42 0.43", "155 (Ga3) 1.86 1.90 5.89 5.48 6.10 5.91 0.35", "156 (Zn3) 1.89 1.91 5.20 4.77 5.40 5.20 0.50", "157 (Ga2Zn) 1.81 1.98 5.14 4.77 5.32 5.14 0.57", "158 (GaZn3) 1.88 2.13 -1.71 -1.62 -1.72 -1.70 0.85", "159 (Ga2Zn) 1.82 1.92 5.53 5.13 5.74 5.54 0.23", "160 (Ga2Zn) 1.85 2.07 4.69 4.40 4.86 4.70 0.69", "161 (GaZn2) 1.84 1.99 4.37 4.10 4.50 4.36 0.38"], "mean_size_of_C_Q_MHz": {"all": {"r²SCAN": 4.23, "LAK": 3.95, "HSE06": 4.38, "semicore r²SCAN": 4.24}, "the 63 with 3 metals": {"r²SCAN": 4.95, "LAK": 4.6, "HSE06": 5.13, "semicore r²SCAN": 4.96}, "the 27 with 4 metals": {"r²SCAN": 2.55, "LAK": 2.43, "HSE06": 2.64, "semicore r²SCAN": 2.55}}}, "run_times": ["r²SCAN ground state, with core levels and field gradients, in VASP (162 atoms): 385 s on 16 vCPUs (Intel Xeon).", "LAK ground state, with core levels and field gradients, in VASP (162 atoms): 584 s on 16 vCPUs (Intel Xeon).", "HSE06 ground state, with core levels and field gradients, in VASP (162 atoms): 3,230 s on 16 vCPUs (AMD EPYC).", "semicore r²SCAN ground state, with core levels and field gradients, in VASP (162 atoms): 2,742 s on 16 vCPUs (AMD EPYC)."]}